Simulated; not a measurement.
{"material": "amorphous Hf₀.₈Zr₀.₂O₁.₄₅N₀.₃₆ on Si", "family": "amorphous insulators on silicon, germanium and other cubic channels", "design": {"channel": "Si", "host": "Hf", "guest": "Zr", "share": 0.2, "nitrogen": 0.2}, "what": "one periodic stack of amorphous Hf₀.₈Zr₀.₂O₁.₄₅N₀.₃₆ and Si(001), with two interfaces", "formula": "Hf32Zr8N18O69Si88", "method": "A stack is periodic, with two abrupt interfaces on Si(001), and has no native oxide, interlayer, hydrogen or fixed charge. The insulator has just enough extra anions to take the electrons of the faces' cut bonds. The insulator was melted and quenched between the faces by the learned potential PET-MAD, with every mass set to 25 u, under restraints that keep the channel whole, its back bonds free of anions, the anions apart and the film unpolarised. Then r²SCAN relaxed it for up to about eight steps at one k-point, with the channel's inner planes held, and lined up the two sides by the potentials at their atoms. The insulator's edges are medians over 6 cells of the glass alone, which PET-MAD quenched and r²SCAN relaxed. They are from PBE0 with 1/ε∞ of exact exchange, in one snapshot of PET-MAD's zero-point and 300 K vibrations. The channel's edges are HSE06's at r²SCAN's lattice, with the valence edge raised as spin–orbit coupling raises r²SCAN's. The code is our DFT code, but for the channel's lattice and spin–orbit shift and the glass's ε∞, which are VASP's.", "check_against_measurements": {"summary": "This method failed its check, against internal photoemission from one group on 12 channels and photoemission from seven groups on silicon. Between channels, a change in the insulator's conduction edge over the channel's valence edge was 0.68 eV off (root mean square), where 0.5 was allowed and predicting no change gives 0.70. A change of insulator was 0.69 eV off for electrons, against 0.64, and 0.87 for holes, against 0.92. Without silica, both were about twice as far off as predicting no change. Against internal photoemission, the conduction edges of insulators other than silica lay 0.5 eV too low on silicon, on average, and 0.5 eV too high on germanium. Barriers for holes were 0.7 eV too high on average, and Al₂O₃'s and HfO₂'s on silicon 0.9 to 2.3 eV too high. Nine of the alloy channels weren't compared, SiGe among them. The channel's gap, which the barrier for electrons subtracts, is unchecked, as are the density, the permittivity and the bonds.", "properties": {}}, "caveats": ["The potential feels no long-range field, and it sets where the ions near the interface end up, and so the interface's dipole. Melting eight pairs again in r²SCAN moved their mean barriers by up to 0.7 eV, and the standard errors leave that out.", "A stack has a gap if r²SCAN gives it over 0.3 eV at its one k-point. The others are averaged in, and the mean is unsound if they are the majority.", "By our own rule, a cell is partly crystallised if its cations' strongest Bragg peak is over half a perfect crystal's. Glassy ones have 0.15 to 0.4 of it, and some lie between.", "The hybrid's gaps of these glasses can miss those of real films by about 2 eV either way. Silica's is 9.9 eV against a measured 8.9 (Afanas'ev and Stesmans, 2000)."], "against_photoemission": "This very pair wasn't compared. In the check's HfO₂ on Si, the insulator's conduction edge over the channel's valence edge is 0.65 eV below the median of 3 series of measurements (whose values span 0.1 eV), and the barrier for holes is 1.12 eV above the median of 6 series of measurements (whose values span 0.6 eV). In the check's Hf₀.₉Si₀.₁O₂ on Si, the insulator's conduction edge over the channel's valence edge is 0.25 eV below one group's measured value, and the barrier for holes is 0.63 eV above one group's measured value. Nitrogen moves the valence edge, and this design may miss by another amount.", "this_stack": {"electron_barrier_ev": 0.874, "hole_barrier_ev": 2.644, "r2scan_gap_at_one_k_point_ev": 1.159}, "mean_of_all_stacks": {"electron_barrier_ev": 0.826, "hole_barrier_ev": 2.692, "percent_with_a_gap": 100.0}, "partly_crystallised": false, "strongest_bragg_peak_of_the_cations": 0.302, "mean_atom_of_the_channel_faces": {"bonds_to_insulator_anions": 2.0, "bonds_to_insulator_cations": 0.0, "bonds_along_the_face": 0.0, "share_with_under_four_bonds": 0.0}, "largest_force_left_ev_angstrom": 0.061, "quench_ps": 13.8, "structure_from_learned_potential": {"lattice_angstrom": [[10.88, 0.0, 0.0], [0.0, 10.88, 0.0], [0.0, 0.0, 29.489]], "sites_fractional": [["Si", 0.0193, 0.0371, 0.4733], ["Si", 0.2285, 0.2378, 0.4599], ["Si", 0.0084, 0.5154, 0.4604], ["Si", 0.2295, 0.7277, 0.465], ["Si", 0.5097, 0.0227, 0.4617], ["Si", 0.7175, 0.2318, 0.4631], ["Si", 0.5321, 0.5349, 0.4642], ["Si", 0.7363, 0.7451, 0.465], ["Si", 0.1203, 0.3769, 0.4144], ["Si", 0.3696, 0.1265, 0.4147], ["Si", 0.1211, 0.8823, 0.4236], ["Si", 0.3781, 0.6284, 0.4181], ["Si", 0.6234, 0.3813, 0.4168], ["Si", 0.872, 0.1262, 0.4208], ["Si", 0.625, 0.8809, 0.4172], ["Si", 0.8706, 0.6319, 0.4164], ["Si", 0.995, 0.2486, 0.3703], ["Si", 0.2465, 0.9967, 0.3708], ["Si", 0.0013, 0.7554, 0.3718], ["Si", 0.2527, 0.5016, 0.3703], ["Si", 0.4985, 0.2537, 0.3701], ["Si", 0.7533, 0.0009, 0.3708], ["Si", 0.5004, 0.7542, 0.3704], ["Si", 0.7512, 0.5008, 0.3698], ["Si", 0.125, 0.125, 0.3228], ["Si", 0.375, 0.375, 0.3228], ["Si", 0.125, 0.625, 0.3228], ["Si", 0.375, 0.875, 0.3228], ["Si", 0.625, 0.125, 0.3228], ["Si", 0.875, 0.375, 0.3228], ["Si", 0.625, 0.625, 0.3228], ["Si", 0.875, 0.875, 0.3228], ["Si", 0.0, 0.0, 0.2767], ["Si", 0.25, 0.25, 0.2767], ["Si", 0.0, 0.5, 0.2767], ["Si", 0.25, 0.75, 0.2767], ["Si", 0.5, 0.0, 0.2767], ["Si", 0.75, 0.25, 0.2767], ["Si", 0.5, 0.5, 0.2767], ["Si", 0.75, 0.75, 0.2767], ["Si", 0.125, 0.375, 0.2306], ["Si", 0.375, 0.125, 0.2306], ["Si", 0.125, 0.875, 0.2306], ["Si", 0.375, 0.625, 0.2306], ["Si", 0.625, 0.375, 0.2306], ["Si", 0.875, 0.125, 0.2306], ["Si", 0.625, 0.875, 0.2306], ["Si", 0.875, 0.625, 0.2306], ["Si", 0.0, 0.25, 0.1845], ["Si", 0.25, 0.0, 0.1845], ["Si", 0.0, 0.75, 0.1845], ["Si", 0.25, 0.5, 0.1845], ["Si", 0.5, 0.25, 0.1845], ["Si", 0.75, 0.0, 0.1845], ["Si", 0.5, 0.75, 0.1845], ["Si", 0.75, 0.5, 0.1845], ["Si", 0.125, 0.125, 0.1383], ["Si", 0.375, 0.375, 0.1383], ["Si", 0.125, 0.625, 0.1383], ["Si", 0.375, 0.875, 0.1383], ["Si", 0.625, 0.125, 0.1383], ["Si", 0.875, 0.375, 0.1383], ["Si", 0.625, 0.625, 0.1383], ["Si", 0.875, 0.875, 0.1383], ["Si", 0.9952, 0.007, 0.0915], ["Si", 0.2598, 0.24, 0.0911], ["Si", 0.0073, 0.4917, 0.0917], ["Si", 0.2548, 0.7456, 0.093], ["Si", 0.505, 0.9955, 0.0903], ["Si", 0.7567, 0.2449, 0.0891], ["Si", 0.5003, 0.4996, 0.0951], ["Si", 0.7548, 0.7449, 0.0922], ["Si", 0.1379, 0.3681, 0.0456], ["Si", 0.3802, 0.1093, 0.0409], ["Si", 0.1238, 0.8721, 0.0528], ["Si", 0.3844, 0.6232, 0.0467], ["Si", 0.6196, 0.3738, 0.0501], ["Si", 0.8864, 0.1307, 0.0357], ["Si", 0.6333, 0.8705, 0.0446], ["Si", 0.8838, 0.6176, 0.0472], ["Si", 0.0638, 0.2256, 0.991], ["Si", 0.2331, 0.983, 0.9994], ["Si", 0.9938, 0.7635, 0.0048], ["Si", 0.2824, 0.4784, 0.0019], ["Si", 0.4836, 0.2687, 0.0006], ["Si", 0.7811, 0.9653, 0.9964], ["Si", 0.5309, 0.7207, 0.9999], ["Si", 0.737, 0.5085, 0.006], ["O", 0.9235, 0.4625, 0.7766], ["Hf", 0.7281, 0.0347, 0.8829], ["Zr", 0.3535, 0.879, 0.5558], ["O", 0.0729, 0.021, 0.7746], ["Hf", 0.1117, 0.6674, 0.7218], ["O", 0.941, 0.0685, 0.7041], ["O", 0.6132, 0.64, 0.837], ["N", 0.1883, 0.53, 0.765], ["N", 0.486, 0.5168, 0.6089], ["O", 0.9757, 0.7353, 0.5791], ["N", 0.4955, 0.8781, 0.6935], ["O", 0.2216, 0.25, 0.5918], ["O", 0.9838, 0.5056, 0.6064], ["Hf", 0.3211, 0.9208, 0.6689], ["Hf", 0.0887, 0.377, 0.7838], ["O", 0.7187, 0.0227, 0.6715], ["Hf", 0.0913, 0.0996, 0.5871], ["O", 0.3312, 0.7706, 0.8723], ["Hf", 0.2613, 0.6429, 0.8188], ["Zr", 0.8081, 0.3215, 0.8021], ["N", 0.8374, 0.4109, 0.8666], ["Hf", 0.2255, 0.9197, 0.7757], ["N", 0.4782, 0.4916, 0.5163], ["O", 0.2523, 0.538, 0.9506], ["O", 0.2132, 0.987, 0.5615], ["N", 0.9341, 0.7079, 0.6968], ["O", 0.5698, 0.4942, 0.9004], ["Hf", 0.2277, 0.718, 0.9277], ["O", 0.9788, 0.0127, 0.5281], ["N", 0.2241, 0.508, 0.5818], ["Hf", 0.443, 0.1857, 0.8275], ["Hf", 0.4577, 0.8902, 0.8445], ["Hf", 0.0832, 0.6018, 0.5499], ["O", 0.7753, 0.4322, 0.9614], ["O", 0.803, 0.8118, 0.5088], ["O", 0.2582, 0.7465, 0.5202], ["N", 0.603, 0.1338, 0.4837], ["N", 0.7736, 0.8081, 0.6267], ["N", 0.974, 0.4799, 0.5153], ["Hf", 0.3263, 0.6005, 0.6335], ["Hf", 0.2287, 0.3842, 0.8977], ["O", 0.6488, 0.6242, 0.9855], ["Hf", 0.1189, 0.1446, 0.7179], ["N", 0.0896, 0.3755, 0.8516], ["O", 0.793, 0.192, 0.9173], ["O", 0.5608, 0.2422, 0.9549], ["Hf", 0.801, 0.5788, 0.7395], ["Zr", 0.6095, 0.9127, 0.6215], ["Hf", 0.7216, 0.7836, 0.8095], ["N", 0.0789, 0.3002, 0.9403], ["O", 0.1208, 0.6377, 0.8731], ["O", 0.2141, 0.2787, 0.7491], ["O", 0.7883, 0.9154, 0.7463], ["O", 0.8724, 0.1551, 0.8419], ["N", 0.6355, 0.6412, 0.4868], ["O", 0.278, 0.0339, 0.7262], ["O", 0.2937, 0.3469, 0.6671], ["Zr", 0.639, 0.1771, 0.5521], ["Zr", 0.6737, 0.3394, 0.9145], ["O", 0.3315, 0.0171, 0.8241], ["O", 0.3721, 0.3647, 0.9849], ["Hf", 0.6347, 0.4268, 0.6426], ["O", 0.3858, 0.6141, 0.6985], ["O", 0.3016, 0.7805, 0.6209], ["O", 0.1614, 0.5548, 0.6695], ["O", 0.2075, 0.8184, 0.7086], ["Zr", 0.3645, 0.3921, 0.5548], ["O", 0.5702, 0.8859, 0.7873], ["Hf", 0.8587, 0.8979, 0.5644], ["Zr", 0.8641, 0.3803, 0.5607], ["Hf", 0.8697, 0.6432, 0.6309], ["Hf", 0.4886, 0.7235, 0.7396], ["O", 0.5198, 0.4128, 0.6967], ["O", 0.8898, 0.8631, 0.9901], ["O", 0.5117, 0.114, 0.7673], ["O", 0.2632, 0.8823, 0.9597], ["O", 0.0692, 0.7174, 0.9609], ["O", 0.6824, 0.432, 0.772], ["Hf", 0.1198, 0.3807, 0.629], ["Zr", 0.6376, 0.6677, 0.9071], ["O", 0.6289, 0.8413, 0.8739], ["O", 0.1182, 0.623, 0.4773], ["O", 0.8219, 0.6625, 0.8981], ["O", 0.7399, 0.5363, 0.5859], ["O", 0.2934, 0.3082, 0.5015], ["O", 0.5508, 0.0584, 0.8634], ["Hf", 0.5839, 0.6115, 0.5561], ["O", 0.9705, 0.2327, 0.7699], ["N", 0.7034, 0.0128, 0.5749], ["O", 0.9563, 0.9929, 0.6212], ["O", 0.4867, 0.7386, 0.9475], ["O", 0.7271, 0.9729, 0.9452], ["O", 0.3414, 0.5048, 0.8587], ["O", 0.4254, 0.5761, 0.7811], ["O", 0.7344, 0.1623, 0.7658], ["Hf", 0.9525, 0.2766, 0.8901], ["O", 0.8696, 0.6706, 0.8036], ["O", 0.7583, 0.5385, 0.6732], ["O", 0.5275, 0.783, 0.5772], ["N", 0.7679, 0.2818, 0.5151], ["O", 0.8197, 0.9368, 0.8332], ["O", 0.3366, 0.2549, 0.8768], ["O", 0.724, 0.2889, 0.6065], ["Hf", 0.8613, 0.1997, 0.6556], ["O", 0.0282, 0.2831, 0.6809], ["Hf", 0.6076, 0.997, 0.7304], ["Hf", 0.5844, 0.2745, 0.7357], ["Hf", 0.9365, 0.5781, 0.8575], ["O", 0.504, 0.1663, 0.6836], ["O", 0.4761, 0.2508, 0.5849], ["Hf", 0.3448, 0.4356, 0.7328], ["O", 0.1301, 0.7592, 0.7875], ["O", 0.1261, 0.1422, 0.4825], ["O", 0.6059, 0.297, 0.8473], ["O", 0.366, 0.7935, 0.7893], ["O", 0.2, 0.0821, 0.6515], ["O", 0.1415, 0.096, 0.984], ["O", 0.7409, 0.2991, 0.6906], ["Hf", 0.5176, 0.4733, 0.8293], ["Hf", 0.8676, 0.9001, 0.6803], ["N", 0.4433, 0.3384, 0.7819], ["Hf", 0.8881, 0.0555, 0.7812], ["Hf", 0.3706, 0.1919, 0.6372], ["O", 0.4403, 0.9551, 0.5046], ["N", 0.9721, 0.2544, 0.5974], ["O", 0.4233, 0.0015, 0.6146], ["N", 0.6661, 0.6922, 0.7481]]}, "structure_after_r2scan": {"lattice_angstrom": [[10.88, 0.0, 0.0], [0.0, 10.88, 0.0], [0.0, 0.0, 29.489]], "sites_fractional": [["Si", 0.0192, 0.0397, 0.4707], ["Si", 0.229, 0.2397, 0.4584], ["Si", 0.0087, 0.5181, 0.4577], ["Si", 0.2273, 0.7293, 0.4627], ["Si", 0.5092, 0.0243, 0.4599], ["Si", 0.7169, 0.2334, 0.4603], ["Si", 0.5302, 0.5351, 0.462], ["Si", 0.7338, 0.7461, 0.4632], ["Si", 0.1203, 0.3778, 0.4133], ["Si", 0.3691, 0.1279, 0.4138], ["Si", 0.1207, 0.8849, 0.4224], ["Si", 0.3767, 0.6292, 0.417], ["Si", 0.6225, 0.3829, 0.4153], ["Si", 0.8709, 0.1266, 0.4193], ["Si", 0.6239, 0.8821, 0.4163], ["Si", 0.8692, 0.6335, 0.4153], ["Si", 0.9955, 0.2484, 0.3695], ["Si", 0.2471, 0.9978, 0.3699], ["Si", 0.0017, 0.7557, 0.371], ["Si", 0.2523, 0.502, 0.3693], ["Si", 0.4987, 0.2536, 0.3692], ["Si", 0.7526, 0.0004, 0.3697], ["Si", 0.5004, 0.7543, 0.3696], ["Si", 0.7513, 0.5015, 0.3688], ["Si", 0.125, 0.125, 0.3228], ["Si", 0.375, 0.375, 0.3228], ["Si", 0.125, 0.625, 0.3228], ["Si", 0.375, 0.875, 0.3228], ["Si", 0.625, 0.125, 0.3228], ["Si", 0.875, 0.375, 0.3228], ["Si", 0.625, 0.625, 0.3228], ["Si", 0.875, 0.875, 0.3228], ["Si", 0.0, 0.0, 0.2767], ["Si", 0.25, 0.25, 0.2767], ["Si", 0.0, 0.5, 0.2767], ["Si", 0.25, 0.75, 0.2767], ["Si", 0.5, 0.0, 0.2767], ["Si", 0.75, 0.25, 0.2767], ["Si", 0.5, 0.5, 0.2767], ["Si", 0.75, 0.75, 0.2767], ["Si", 0.125, 0.375, 0.2306], ["Si", 0.375, 0.125, 0.2306], ["Si", 0.125, 0.875, 0.2306], ["Si", 0.375, 0.625, 0.2306], ["Si", 0.625, 0.375, 0.2306], ["Si", 0.875, 0.125, 0.2306], ["Si", 0.625, 0.875, 0.2306], ["Si", 0.875, 0.625, 0.2306], ["Si", 0.0, 0.25, 0.1845], ["Si", 0.25, 0.0, 0.1845], ["Si", 0.0, 0.75, 0.1845], ["Si", 0.25, 0.5, 0.1845], ["Si", 0.5, 0.25, 0.1845], ["Si", 0.75, 0.0, 0.1845], ["Si", 0.5, 0.75, 0.1845], ["Si", 0.75, 0.5, 0.1845], ["Si", 0.125, 0.125, 0.1383], ["Si", 0.375, 0.375, 0.1383], ["Si", 0.125, 0.625, 0.1383], ["Si", 0.375, 0.875, 0.1383], ["Si", 0.625, 0.125, 0.1383], ["Si", 0.875, 0.375, 0.1383], ["Si", 0.625, 0.625, 0.1383], ["Si", 0.875, 0.875, 0.1383], ["Si", 0.9946, 0.0071, 0.0913], ["Si", 0.2571, 0.2418, 0.0906], ["Si", 0.0059, 0.4924, 0.0913], ["Si", 0.2531, 0.7472, 0.0925], ["Si", 0.5029, 0.9964, 0.0906], ["Si", 0.7548, 0.2461, 0.0889], ["Si", 0.4996, 0.5001, 0.0941], ["Si", 0.7548, 0.7429, 0.0925], ["Si", 0.1336, 0.3687, 0.0441], ["Si", 0.3748, 0.108, 0.0407], ["Si", 0.1196, 0.8713, 0.0516], ["Si", 0.3814, 0.6244, 0.0452], ["Si", 0.6173, 0.3725, 0.0484], ["Si", 0.8827, 0.1302, 0.0355], ["Si", 0.6312, 0.8684, 0.0462], ["Si", 0.8799, 0.6141, 0.0457], ["Si", 0.0587, 0.2263, 0.9895], ["Si", 0.226, 0.9846, 0.9982], ["Si", 0.986, 0.7642, 0.0042], ["Si", 0.2782, 0.4791, 0.0006], ["Si", 0.4756, 0.2675, 0.0011], ["Si", 0.7755, 0.9639, 0.9985], ["Si", 0.5326, 0.721, 0.0001], ["Si", 0.735, 0.504, 0.0029], ["O", 0.9343, 0.475, 0.7673], ["Hf", 0.6922, 0.027, 0.8864], ["Zr", 0.3495, 0.8815, 0.5533], ["O", 0.0605, 0.0218, 0.7718], ["Hf", 0.1011, 0.6648, 0.7201], ["O", 0.9314, 0.0727, 0.7018], ["O", 0.6021, 0.6479, 0.8354], ["N", 0.1896, 0.5325, 0.7628], ["N", 0.4841, 0.5189, 0.6062], ["O", 0.9731, 0.7408, 0.5763], ["N", 0.4793, 0.8769, 0.6914], ["O", 0.224, 0.2509, 0.5896], ["O", 0.984, 0.5119, 0.6035], ["Hf", 0.3075, 0.9213, 0.6656], ["Hf", 0.0942, 0.3842, 0.7843], ["O", 0.704, 0.013, 0.67], ["Hf", 0.0912, 0.1038, 0.5842], ["O", 0.3248, 0.7712, 0.8715], ["Hf", 0.2508, 0.6479, 0.8177], ["Zr", 0.8229, 0.3383, 0.7962], ["N", 0.8166, 0.4213, 0.861], ["Hf", 0.2106, 0.9196, 0.7721], ["N", 0.4784, 0.4905, 0.5142], ["O", 0.2442, 0.5384, 0.9492], ["O", 0.2099, 0.99, 0.5576], ["N", 0.9236, 0.7107, 0.6941], ["O", 0.5578, 0.5039, 0.9005], ["Hf", 0.2172, 0.7202, 0.9273], ["O", 0.9756, 0.0146, 0.5249], ["N", 0.2242, 0.5105, 0.5795], ["Hf", 0.4223, 0.1912, 0.8247], ["Hf", 0.4404, 0.8936, 0.842], ["Hf", 0.0838, 0.6084, 0.548], ["O", 0.7713, 0.4269, 0.9572], ["O", 0.799, 0.8145, 0.5069], ["O", 0.253, 0.7471, 0.5183], ["N", 0.6024, 0.1366, 0.4812], ["N", 0.7705, 0.8111, 0.6232], ["N", 0.975, 0.4856, 0.5129], ["Hf", 0.3249, 0.6046, 0.6311], ["Hf", 0.2046, 0.3892, 0.8963], ["O", 0.6473, 0.622, 0.9834], ["Hf", 0.1096, 0.1525, 0.7173], ["N", 0.062, 0.4085, 0.8521], ["O", 0.7655, 0.1925, 0.9071], ["O", 0.5465, 0.2366, 0.9538], ["Hf", 0.7941, 0.5872, 0.7358], ["Zr", 0.6044, 0.913, 0.6179], ["Hf", 0.7121, 0.7935, 0.8071], ["N", 0.0678, 0.3004, 0.938], ["O", 0.1125, 0.6528, 0.8719], ["O", 0.2148, 0.2812, 0.7484], ["O", 0.7786, 0.9252, 0.7469], ["O", 0.9047, 0.1819, 0.8373], ["N", 0.6325, 0.6417, 0.4841], ["O", 0.2655, 0.0338, 0.7234], ["O", 0.2895, 0.3454, 0.6653], ["Zr", 0.6378, 0.18, 0.5497], ["Zr", 0.6474, 0.3419, 0.9134], ["O", 0.3155, 0.0173, 0.819], ["O", 0.3684, 0.3661, 0.9836], ["Hf", 0.6328, 0.4229, 0.6396], ["O", 0.3883, 0.6116, 0.6954], ["O", 0.2919, 0.7823, 0.6174], ["O", 0.1597, 0.5564, 0.6677], ["O", 0.1969, 0.8147, 0.7056], ["Zr", 0.3656, 0.3936, 0.5535], ["O", 0.5534, 0.8857, 0.7849], ["Hf", 0.856, 0.9009, 0.5619], ["Zr", 0.8642, 0.3859, 0.5566], ["Hf", 0.8645, 0.6463, 0.6279], ["Hf", 0.48, 0.7251, 0.7389], ["O", 0.5157, 0.4044, 0.6922], ["O", 0.884, 0.8641, 0.9872], ["O", 0.5159, 0.1195, 0.7691], ["O", 0.2545, 0.8858, 0.9574], ["O", 0.0597, 0.7163, 0.9599], ["O", 0.6866, 0.4357, 0.7666], ["Hf", 0.1193, 0.3837, 0.6253], ["Zr", 0.6297, 0.6743, 0.9062], ["O", 0.6155, 0.8476, 0.8719], ["O", 0.1165, 0.6254, 0.474], ["O", 0.8139, 0.6725, 0.897], ["O", 0.7379, 0.5371, 0.583], ["O", 0.2967, 0.3074, 0.4999], ["O", 0.5195, 0.0602, 0.8649], ["Hf", 0.582, 0.6125, 0.5538], ["O", 0.9787, 0.2426, 0.7631], ["N", 0.6969, 0.0137, 0.5717], ["O", 0.9438, 0.0098, 0.6188], ["O", 0.491, 0.7498, 0.9479], ["O", 0.7089, 0.976, 0.949], ["O", 0.3292, 0.5071, 0.8567], ["O", 0.4196, 0.5799, 0.7795], ["O", 0.7379, 0.1834, 0.7684], ["Hf", 0.9259, 0.2888, 0.8909], ["O", 0.8564, 0.6748, 0.8024], ["O", 0.7513, 0.5397, 0.6704], ["O", 0.5207, 0.7819, 0.5749], ["N", 0.7672, 0.2839, 0.5123], ["O", 0.7968, 0.9611, 0.8336], ["O", 0.2919, 0.2579, 0.866], ["O", 0.7285, 0.2892, 0.6027], ["Hf", 0.8649, 0.2011, 0.6503], ["O", 0.0259, 0.2843, 0.6764], ["Hf", 0.5878, 0.9976, 0.7267], ["Hf", 0.586, 0.2784, 0.7357], ["Hf", 0.9274, 0.5864, 0.8568], ["O", 0.4998, 0.1548, 0.6849], ["O", 0.4797, 0.2558, 0.5866], ["Hf", 0.3434, 0.4371, 0.7296], ["O", 0.1156, 0.757, 0.7846], ["O", 0.1239, 0.1463, 0.4807], ["O", 0.5623, 0.3033, 0.8519], ["O", 0.3501, 0.7942, 0.787], ["O", 0.1931, 0.0822, 0.6479], ["O", 0.1374, 0.0981, 0.9812], ["O", 0.7363, 0.2926, 0.6861], ["Hf", 0.5028, 0.4808, 0.8296], ["Hf", 0.856, 0.9054, 0.6801], ["N", 0.4419, 0.3447, 0.7787], ["Hf", 0.8805, 0.0671, 0.7819], ["Hf", 0.3699, 0.1916, 0.6367], ["O", 0.439, 0.9554, 0.5024], ["N", 0.9759, 0.2622, 0.5929], ["O", 0.4161, 0.0029, 0.6123], ["N", 0.6603, 0.703, 0.7451]]}, "definitions": "The barrier for holes is the channel's valence edge less the insulator's, and that for electrons is the insulator's conduction edge less the channel's. By our own rule, the glass's valence edge passes over one filled level for every 20 anions, which in oxides usually puts it 0.2 to 0.7 eV under the highest, and with nitrogen can put it further. Its conduction edge passes over up to as many empty levels that are spread over fewer than ten atoms.", "run_times": ["r²SCAN and HSE06 on the channel's crystal in our DFT code (8 atoms): 26 s on 16 vCPUs (Intel Xeon).", "melt, quench and vibrations of the glass with PET-MAD, 6 runs (99 atoms): 2,174 to 2,354 s each on 4 vCPUs (AMD EPYC).", "r²SCAN relaxation of the glass in our DFT code, 6 runs (99 atoms): 204 to 895 s each on 16 vCPUs (AMD EPYC, Intel Xeon).", "levels of the glass in our DFT code, once with HSE06 and twice with dielectric-dependent PBE0, 6 runs (99 atoms): 381 to 1,133 s each on 16 vCPUs (AMD EPYC, Intel Xeon).", "melt and quench of the insulator on the channel with PET-MAD, 10 runs (215 atoms): 589 to 1,355 s each on 16 vCPUs (AMD EPYC, Intel Xeon).", "r²SCAN relaxation of the stack in our DFT code, 10 runs (215 atoms): 275 to 471 s each on 16 vCPUs (Intel Xeon)."]}